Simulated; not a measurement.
{"formula": "MgCdO2", "space_group": "R-3m", "property": "surface energy and band edges", "of": {"face": "(1 0 -1 4)", "termination": "O, with MgCd at 0.09 Å beneath it as cut"}, "method": {"name": "r²SCAN on a slab, with HSE06 for the band edges that are marked so", "program": "dft", "known_error": "In our tests on ten faces, ionisation energies were on average 0.4 eV off in HSE06 and 0.8 in r²SCAN, and up to 1.1 and 1.7 too low (MgO), and seven faces' affinities 0.3 and 0.4 eV off on average, and up to 0.9 and 1.2; the surface energy is untested."}, "notes": ["The cut breaks 10.0 Cd–O (2.34 Å) and 10.0 Mg–O (2.14 Å) bonds per nm², for the two new faces together.", "The slab is bare and stoichiometric. A learned potential (PET-OMat) chose its cut and starting positions, from which r²SCAN relaxed it, with its middle held. A reconstruction may have been missed.", "The remaining notes are on the crystal's structure and ground state.", "The gap of an oxide of Zn, Cd, In or tetravalent Sn in r²SCAN is often half the real one."], "structure": {"cell": {"a": 3.139, "c": 15.717}, "sites": [["Mg", "3a", 0, 0, 0], ["Cd", "3b", 0, 0, 0.5], ["O", "6c", 0, 0, 0.2604]], "relaxed_in": "r²SCAN", "starting_structure": "a calculated one from the Open Quantum Materials Database", "slab": {"atoms": 40, "thickness_A": 22.4, "surface_cell": {"a": 3.14, "b": 6.37, "gamma": 90.0}}}, "values": {"surface_energy_J_per_m2": 0.84, "ionisation_energy_eV": 5.17, "electron_affinity_eV": 3.1, "ionisation_energy_hse06_eV": 5.73, "electron_affinity_hse06_eV": 2.8, "gap_at_face_eV": 2.06, "tensile_surface_stress_averaged_over_directions_N_per_m": 3.5, "outer_atoms_move_out_from_slab_middle_A": {"O": -0.02}}, "ground_state": {"method": "r²SCAN", "program": "dft", "energy_above_hull_meV_per_atom": 59, "magnetic_order": "none"}, "run_times": {"this_property": ["The learned potential PET-OMat, first guess at the structure, which DFT may not use (4 atoms): 8 s on 4 vCPUs (AMD EPYC).", "The learned potential PET-OMat, screening and relaxations of candidate slabs, 3 runs (at most 128 atoms): from 36 s (1 face) to 2.5 min (13 faces) on 16 vCPUs (AMD EPYC), summing to 3.8 min.", "r²SCAN relaxation in a fixed cell (28 atoms, 18 k-points, cell with vacuum, 4 steps): 37 s on 4 vCPUs (Intel Xeon Platinum 8488C).", "r²SCAN single point, 2 runs: 4 s (4 atoms, 308 k-points) and 80 s (28 atoms, 28 k-points, cell with vacuum) on 4 vCPUs.", "r²SCAN relaxation in a fixed cell, 7 runs (cell with vacuum): from 12 s (24 atoms, 18 k-points, 5 steps) to 50 s (80 atoms, 6 k-points, 6 steps) on 16 vCPUs (AMD EPYC), summing to 3.0 min.", "r²SCAN single point, 9 runs (cell with vacuum): from 10 s (56 atoms, 4 k-points) to 49 s (80 atoms, 12 k-points) on 16 vCPUs (AMD EPYC), summing to 3.5 min.", "r²SCAN single point, 5 runs: from 6 s (4 atoms, 280 k-points) to 20 s (24 atoms, 28 k-points, cell with vacuum) on 4 vCPUs (AMD EPYC), summing to 60 s.", "r²SCAN single point with band energies, 4 runs (cell with vacuum): from 17 s (32 atoms, 28 k-points, bands at 37 k-points) to 1.8 min (80 atoms, 12 k-points, bands at 20 k-points) on 16 vCPUs (AMD EPYC), summing to 3.7 min.", "r²SCAN single point with band energies, 2 runs (4 atoms, bands at 1 k-point): 3 s (256 k-points) and 4 s (196 k-points) on 4 vCPUs (AMD EPYC).", "HSE06 single point with band energies (4 atoms, 256 k-points, bands at 2 k-points): 4 s on 16 vCPUs (AMD EPYC).", "HSE06 single point, 4 runs (cell with vacuum): from 26 s (28 atoms, 8 k-points) to 51 s (56 atoms, 4 k-points) on 16 vCPUs (AMD EPYC), summing to 2.6 min.", "Together these used 4.7 vCPU-hours.", "These runs were for 4 cuts of its faces together."]}}